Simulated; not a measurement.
{"formula": "Cr2Pd8As", "space_group": "Immm", "property": "electric field gradients and quadrupole couplings", "method": {"name": "r²SCAN", "program": "dft", "known_error": "In our tests on 74 crystals, none a known magnet or with a U, 83 quadrupole couplings lay typically 10% from the measured ones, but small ones can be far off, and in four salts with nearly degenerate d orbitals Fe's Mössbauer splittings were mostly 1.6 to 3 times too large."}, "notes": ["The gradients are for atoms at rest. Vzz is the tensor's principal value of largest size. A coupling is the size of eQVzz/h, for the isotope's tabulated quadrupole moment Q (Stone, IAEA, INDC(NDS)-0833, 2021). A site's number counts its element's sites in the structure's order.", "The gradients are those of the magnetic state, whose order, uneven filling of the orbitals or slight distortion can give a site a gradient or an asymmetry that the structure's symmetry forbids. Where it makes a site's atoms differ, the largest is given. An NQR line leaves out the hyperfine field of that order, which would split it.", "The remaining notes are on the crystal's structure and ground state.", "r²SCAN puts the magnetic metals Cr, Fe and Co too low in energy beside many of their compounds, so one that has been made can seem unstable, most of all where that element is among its competing phases.", "r²SCAN can give a metal moments that are too large, or that the real one lacks, and can choose the wrong order."], "caution": "Some of these results are doubtful; see the notes after them.", "structure": {"cell": {"a": 4.48, "b": 5.638, "c": 13.397}, "sites": [["Cr", "4i", 0, 0, 0.1889], ["Pd", "4g", 0, 0.2453, 0], ["Pd", "4j", 0.5, 0, 0.3149], ["Pd", "8l", 0, 0.2612, 0.3615], ["As", "2c", 0.5, 0.5, 0]], "relaxed_in": "r²SCAN", "starting_structure": "a calculated one from the Alexandria database"}, "values": {"sites": {"Cr": {"Vzz_1e21_V_per_m2": -0.81, "asymmetry": 0.13, "isotope": "53Cr", "quadrupole_coupling_size_MHz": 2.94, "highest_NQR_line_MHz": 1.47}, "Pd1": {"Vzz_1e21_V_per_m2": null}, "Pd2": {"Vzz_1e21_V_per_m2": null}, "Pd3": {"Vzz_1e21_V_per_m2": null}, "As": {"Vzz_1e21_V_per_m2": 11.0, "asymmetry": 0.49, "Vzz_axis": "along a", "isotope": "75As", "quadrupole_coupling_size_MHz": 82.4, "highest_NQR_line_MHz": 42.8}}}, "ground_state": {"method": "r²SCAN", "program": "dft", "energy_above_hull_meV_per_atom": 69, "magnetic_order": "antiferromagnetic"}, "notes_on_the_results": {"notes": ["In 10²¹ V/m², Vzz comes out as +2.28 (asymmetry 0.47) at Pd1, −2.98 (asymmetry 0.34) at Pd2 and +3.08 (asymmetry 0.00) at Pd3. That isn't given as a value, since it's what is left of large parts that cancel, on which our codes have disagreed.", "By Löwdin's projections, As's p orbital along the axis of Vzz holds 1.11 electrons, and the two across it 1.14 each on average. These counts move charge from anions to cations, so they compare only between sites with like neighbours, and to about 0.03 electron. In our tests an imbalance of under 0.2 electron followed the gradient poorly.", "At Cr, a coarser mesh of k-points may change the gradient by up to a quarter, or by 0.04 × 10²¹ V/m² where it is small."]}, "run_times": {"this_property": ["r²SCAN single point with electric field gradients, 2 runs (22 atoms, spin-polarised): 2.5 min (270 k-points) and 4.5 min (560 k-points) on 16 vCPUs (Intel Xeon).", "r²SCAN single point (22 atoms, 270 k-points, spin-polarised): 2.2 min on 16 vCPUs (Intel Xeon).", "Together these used 2.4 vCPU-hours."]}}